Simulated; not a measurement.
{"formula": "ScIr3B4", "space_group": "P6_3/m", "property": "surface energy and work function", "of": {"face": "(1 1 -2 0)", "terminations": ["half a plane of B, with Sc2B2 at 0.56 Å beneath it as cut", "half a plane of B, with Ir at 0.11 Å beneath it as cut"]}, "method": {"name": "r²SCAN on a slab", "program": "dft", "known_error": "In our r²SCAN tests, work functions were 0.2 eV too low on average and up to 0.7 (37 faces of 16 crystals), and five elements' mean surface energies within 21% of measurement; compounds' are untested."}, "notes": ["The surface stress is rough: in our test on one face of a metal, it went from 0.8 to 1.9 N/m with the mesh and the thickness.", "The cut leaves half of one plane on each side, and a face that ends in a whole plane can have very different values.", "The slab's two sides differ, so its energy and stress are their means, and any pair of numbers is in the order of the terminations.", "The slab is bare and stoichiometric. A learned potential (PET-OMat) chose its cut and starting positions, from which r²SCAN relaxed it, with its middle held. A reconstruction may have been missed, and no other thickness was tried.", "The values leave out spin–orbit coupling."], "values": {"mean_surface_energy_J_per_m2": 2.63, "work_function_eV": [3.67, 4.81], "mean_tensile_surface_stress_averaged_over_directions_N_per_m": 2.7, "outer_atoms_move_out_from_slab_middle_A": [{"B": -0.24}, {"B": -0.61}]}, "structure": {"cell": {"a": 7.58, "c": 3.457}, "sites": [["Sc", "2c", "1/3", "2/3", 0.25], ["Ir", "6h", 0.3295, 0.0766, 0.25], ["B", "2b", 0, 0, 0], ["B", "6h", 0.4516, 0.4014, 0.25]], "relaxed_in": "r²SCAN", "starting_structure": "a measured one from the Crystallography Open Database", "slab": {"atoms": 96, "thickness_A": 11.4, "surface_cell": {"a": 6.91, "b": 13.13, "gamma": 90.0}}}, "ground_state": {"method": "r²SCAN", "program": "dft", "energy_above_hull_meV_per_atom": 0, "magnetic_order": "none"}, "notes_on_the_results": {"notes": ["The cut breaks 24.2 Ir–B (2.15 to 2.42 Å), 19.8 Sc–Ir (2.89 to 3.12 Å), 16.5 Sc–B (2.58 to 2.60 Å) and 8.8 Ir–Ir (2.85 Å) bonds per nm², besides 2.2 B–B (2.16 Å) contacts, for the two new faces together.", "Another cut of this face gives 2.59 J/m², as the mean of its two sides."]}, "run_times": {"this_property": ["The learned potential PET-OMat, first guess at the structure, which DFT may not use (16 atoms): 9 s on 4 vCPUs (AMD EPYC).", "The learned potential PET-OMat, screening and relaxations of candidate slabs, 4 runs: from 2.0 min (at most 112 atoms, 1 face) to 5.3 min (at most 112 atoms, 11 faces) on 16 vCPUs (AMD EPYC), summing to 16 min.", "r²SCAN relaxation in a fixed cell, 5 runs (cell with vacuum): from 40 s (32 atoms, 55 k-points, 6 steps) to 3.5 min (96 atoms, 18 k-points, 8 steps) on 16 vCPUs (AMD EPYC), summing to 11 min.", "r²SCAN single point, 10 runs: from 11 s (16 atoms, 1,216 k-points) to 3.5 min (96 atoms, 40 k-points, cell with vacuum) on 16 vCPUs (AMD EPYC), summing to 12 min.", "Together these used 10 vCPU-hours.", "These runs were for 5 cuts of its faces together."]}}